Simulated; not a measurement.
{"series": "on bare Ta(110): M(NMe₂)₄ dissociates at its bond to NMe₂", "what_changes": "the central atom M", "about": "These values are gathered from the members' own records, and the series may have further members that aren't given here. A pair of members is compared in the methods that have both. The methods disagree on it if two put it in opposite orders, each by more than any stated margin, and it's otherwise too close to tell if one is within that margin. Signs are counted likewise. A percentage is null where the mean size is within the margin. Agreement between methods doesn't show that they're right.", "quantities": [{"quantity": "the barrier from the lowest earlier minimum on the surface to the saddle, in eV", "methods_and_checks": ["Plane-wave PAW DFT on slabs in the DFT code, with no zero-point terms. A learned potential proposed the structures, r²SCAN+rVV10 converged them, and any other method is a single point on those. This sort of step missed our check against measurements. Against 10 barriers from the gas to the dissociation of H₂, CH₄ and NH₃ on elemental metals, derived from experiments, r²SCAN+rVV10 was off by 0.34 eV on average (55% of their mean size), and too low in 9. Of 24 differences over 0.3 eV between those cases, r²SCAN+rVV10 had the right sign in 24, and was off by 0.26 eV (35%) on average. Most of the references are for a rigid face, where ours relaxes. That of H₂ on Ru is on the way in from the gas, where ours is a later saddle. No precursor was checked. RPBE has no dispersion term, so can put a state that dispersion binds, as it does a large adsorbed molecule, far too high. The methods' agreement is therefore also counted without it."], "members": [{"member": "Hf", "r²SCAN+rVV10": 0.42, "rev-vdW-DF2": 0.53, "RPBE": 0.65}, {"member": "Ti", "note": "The program warned of one of its states in rev-vdW-DF2 and RPBE.", "r²SCAN+rVV10": 0.39, "rev-vdW-DF2": 0.43, "RPBE": 0.46}], "agreement": {"margin": 0.03, "all methods but RPBE": {"on_each_member's_sign": {"agree": 2, "disagree": 0}, "on_each_pair's_order": {"agree": 0, "disagree": 0, "too_close_to_tell": 1}}, "all methods": {"on_each_member's_sign": {"agree": 2, "disagree": 0}, "on_each_pair's_order": {"agree": 0, "disagree": 0, "too_close_to_tell": 1}}, "rev-vdW-DF2 against r²SCAN+rVV10": {"on_each_member's_sign": {"agree": 2, "disagree": 0}, "on_each_pair's_order": {"agree": 0, "disagree": 0, "too_close_to_tell": 1}, "mean_difference": 0.075, "mean_absolute_difference_as_percent_of_the_mean_size": 18.5, "mean_absolute_difference_in_changes_between_members_as_percent_of_their_mean_size": null}, "RPBE against r²SCAN+rVV10": {"on_each_member's_sign": {"agree": 2, "disagree": 0}, "on_each_pair's_order": {"agree": 0, "disagree": 0, "too_close_to_tell": 1}, "mean_difference": 0.15, "mean_absolute_difference_as_percent_of_the_mean_size": 37.0, "mean_absolute_difference_in_changes_between_members_as_percent_of_their_mean_size": null}}}, {"quantity": "the largest rise on the whole way from the reactants to the products, any desorption included, in eV", "methods_and_checks": ["Plane-wave PAW DFT on slabs in the DFT code, with no zero-point terms. A learned potential proposed the structures, r²SCAN+rVV10 converged them, and any other method is a single point on those. This sort of step missed our check against measurements. Against 10 barriers from the gas to the dissociation of H₂, CH₄ and NH₃ on elemental metals, derived from experiments, r²SCAN+rVV10 was off by 0.34 eV on average (55% of their mean size), and too low in 9. Of 24 differences over 0.3 eV between those cases, r²SCAN+rVV10 had the right sign in 24, and was off by 0.26 eV (35%) on average. Most of the references are for a rigid face, where ours relaxes. That of H₂ on Ru is on the way in from the gas, where ours is a later saddle. No precursor was checked. RPBE has no dispersion term, so can put a state that dispersion binds, as it does a large adsorbed molecule, far too high. The methods' agreement is therefore also counted without it."], "members": [{"member": "Hf", "r²SCAN+rVV10": 0.42, "rev-vdW-DF2": 0.53, "RPBE": 0.65}, {"member": "Ti", "note": "The program warned of one of its states in rev-vdW-DF2 and RPBE.", "r²SCAN+rVV10": 0.39, "rev-vdW-DF2": 0.43, "RPBE": 0.5}], "agreement": {"margin": 0.03, "all methods but RPBE": {"on_each_member's_sign": {"agree": 2, "disagree": 0}, "on_each_pair's_order": {"agree": 0, "disagree": 0, "too_close_to_tell": 1}}, "all methods": {"on_each_member's_sign": {"agree": 2, "disagree": 0}, "on_each_pair's_order": {"agree": 0, "disagree": 0, "too_close_to_tell": 1}}, "rev-vdW-DF2 against r²SCAN+rVV10": {"on_each_member's_sign": {"agree": 2, "disagree": 0}, "on_each_pair's_order": {"agree": 0, "disagree": 0, "too_close_to_tell": 1}, "mean_difference": 0.075, "mean_absolute_difference_as_percent_of_the_mean_size": 18.5, "mean_absolute_difference_in_changes_between_members_as_percent_of_their_mean_size": null}, "RPBE against r²SCAN+rVV10": {"on_each_member's_sign": {"agree": 2, "disagree": 0}, "on_each_pair's_order": {"agree": 0, "disagree": 0, "too_close_to_tell": 1}, "mean_difference": 0.17, "mean_absolute_difference_as_percent_of_the_mean_size": 42.0, "mean_absolute_difference_in_changes_between_members_as_percent_of_their_mean_size": null}}}, {"quantity": "the saddle's energy from the gas, in eV", "methods_and_checks": ["Plane-wave PAW DFT on slabs in the DFT code, with no zero-point terms. A learned potential proposed the structures, r²SCAN+rVV10 converged them, and any other method is a single point on those. This sort of step missed our check against measurements. Against 10 barriers from the gas to the dissociation of H₂, CH₄ and NH₃ on elemental metals, derived from experiments, r²SCAN+rVV10 was off by 0.34 eV on average (55% of their mean size), and too low in 9. Of 24 differences over 0.3 eV between those cases, r²SCAN+rVV10 had the right sign in 24, and was off by 0.26 eV (35%) on average. Most of the references are for a rigid face, where ours relaxes. That of H₂ on Ru is on the way in from the gas, where ours is a later saddle. No precursor was checked. RPBE has no dispersion term, so can put a state that dispersion binds, as it does a large adsorbed molecule, far too high. The methods' agreement is therefore also counted without it."], "members": [{"member": "Hf", "r²SCAN+rVV10": -3.1, "rev-vdW-DF2": -2.33, "RPBE": 0.56}, {"member": "Ti", "note": "The program warned of one of its states in rev-vdW-DF2 and RPBE.", "r²SCAN+rVV10": -3.04, "rev-vdW-DF2": -2.32, "RPBE": 0.5}], "agreement": {"margin": 0.03, "all methods but RPBE": {"on_each_member's_sign": {"agree": 2, "disagree": 0}, "on_each_pair's_order": {"agree": 0, "disagree": 0, "too_close_to_tell": 1}}, "all methods": {"on_each_member's_sign": {"agree": 0, "disagree": 2}, "on_each_pair's_order": {"agree": 0, "disagree": 1}}, "rev-vdW-DF2 against r²SCAN+rVV10": {"on_each_member's_sign": {"agree": 2, "disagree": 0}, "on_each_pair's_order": {"agree": 0, "disagree": 0, "too_close_to_tell": 1}, "mean_difference": 0.745, "mean_absolute_difference_as_percent_of_the_mean_size": 24.3, "mean_absolute_difference_in_changes_between_members_as_percent_of_their_mean_size": 83.3}, "RPBE against r²SCAN+rVV10": {"on_each_member's_sign": {"agree": 0, "disagree": 2}, "on_each_pair's_order": {"agree": 0, "disagree": 1}, "mean_difference": 3.6, "mean_absolute_difference_as_percent_of_the_mean_size": 117.3, "mean_absolute_difference_in_changes_between_members_as_percent_of_their_mean_size": 200.0}}}, {"quantity": "the adsorption energy, in eV", "methods_and_checks": ["Plane-wave PAW DFT on slabs in the DFT code, with no zero-point terms. A learned potential proposed the structures, r²SCAN+rVV10 converged them, and any other method is a single point on those. This sort of step missed our check against measurements. Against 10 barriers from the gas to the dissociation of H₂, CH₄ and NH₃ on elemental metals, derived from experiments, r²SCAN+rVV10 was off by 0.34 eV on average (55% of their mean size), and too low in 9. Of 24 differences over 0.3 eV between those cases, r²SCAN+rVV10 had the right sign in 24, and was off by 0.26 eV (35%) on average. Most of the references are for a rigid face, where ours relaxes. That of H₂ on Ru is on the way in from the gas, where ours is a later saddle. No precursor was checked. RPBE has no dispersion term, so can put a state that dispersion binds, as it does a large adsorbed molecule, far too high. The methods' agreement is therefore also counted without it."], "members": [{"member": "Hf", "r²SCAN+rVV10": -3.52, "rev-vdW-DF2": -2.85, "RPBE": -0.09}, {"member": "Ti", "note": "The program warned of one of its states in rev-vdW-DF2 and RPBE.", "r²SCAN+rVV10": -3.43, "rev-vdW-DF2": -2.75, "RPBE": 0.04}], "agreement": {"margin": 0.03, "all methods but RPBE": {"on_each_member's_sign": {"agree": 2, "disagree": 0}, "on_each_pair's_order": {"agree": 1, "disagree": 0}}, "all methods": {"on_each_member's_sign": {"agree": 1, "disagree": 1}, "on_each_pair's_order": {"agree": 1, "disagree": 0}}, "rev-vdW-DF2 against r²SCAN+rVV10": {"on_each_member's_sign": {"agree": 2, "disagree": 0}, "on_each_pair's_order": {"agree": 1, "disagree": 0}, "mean_difference": 0.675, "mean_absolute_difference_as_percent_of_the_mean_size": 19.4, "mean_absolute_difference_in_changes_between_members_as_percent_of_their_mean_size": 11.1}, "RPBE against r²SCAN+rVV10": {"on_each_member's_sign": {"agree": 1, "disagree": 1}, "on_each_pair's_order": {"agree": 1, "disagree": 0}, "mean_difference": 3.45, "mean_absolute_difference_as_percent_of_the_mean_size": 99.3, "mean_absolute_difference_in_changes_between_members_as_percent_of_their_mean_size": 44.4}}}, {"quantity": "the reaction energy, in eV", "methods_and_checks": ["Plane-wave PAW DFT on slabs in the DFT code, with no zero-point terms. A learned potential proposed the structures, r²SCAN+rVV10 converged them, and any other method is a single point on those. This sort of step missed our check against measurements. Against 10 barriers from the gas to the dissociation of H₂, CH₄ and NH₃ on elemental metals, derived from experiments, r²SCAN+rVV10 was off by 0.34 eV on average (55% of their mean size), and too low in 9. Of 24 differences over 0.3 eV between those cases, r²SCAN+rVV10 had the right sign in 24, and was off by 0.26 eV (35%) on average. Most of the references are for a rigid face, where ours relaxes. That of H₂ on Ru is on the way in from the gas, where ours is a later saddle. No precursor was checked. RPBE has no dispersion term, so can put a state that dispersion binds, as it does a large adsorbed molecule, far too high. The methods' agreement is therefore also counted without it."], "members": [{"member": "Hf", "r²SCAN+rVV10": -3.77, "rev-vdW-DF2": -3.08, "RPBE": -0.43}, {"member": "Ti", "r²SCAN+rVV10": -3.87, "rev-vdW-DF2": -3.21, "RPBE": -0.59}], "agreement": {"margin": 0.03, "all methods but RPBE": {"on_each_member's_sign": {"agree": 2, "disagree": 0}, "on_each_pair's_order": {"agree": 1, "disagree": 0}}, "all methods": {"on_each_member's_sign": {"agree": 2, "disagree": 0}, "on_each_pair's_order": {"agree": 1, "disagree": 0}}, "rev-vdW-DF2 against r²SCAN+rVV10": {"on_each_member's_sign": {"agree": 2, "disagree": 0}, "on_each_pair's_order": {"agree": 1, "disagree": 0}, "mean_difference": 0.675, "mean_absolute_difference_as_percent_of_the_mean_size": 17.7, "mean_absolute_difference_in_changes_between_members_as_percent_of_their_mean_size": 30.0}, "RPBE against r²SCAN+rVV10": {"on_each_member's_sign": {"agree": 2, "disagree": 0}, "on_each_pair's_order": {"agree": 1, "disagree": 0}, "mean_difference": 3.31, "mean_absolute_difference_as_percent_of_the_mean_size": 86.6, "mean_absolute_difference_in_changes_between_members_as_percent_of_their_mean_size": 60.0}}}]}